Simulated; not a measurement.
{"formula": "K2PdBr4", "space_group": "P4/mmm", "property": "electric field gradients and quadrupole couplings", "method": {"name": "r²SCAN+rVV10", "program": "dft", "known_error": "In our tests on 74 crystals, 83 quadrupole couplings of various elements lay typically 10% from the measured ones, and within 25% four times in five, though small ones can be far off."}, "notes": ["The gradients are for atoms at rest. Vzz is the tensor's principal value of largest size. A coupling is the size of eQVzz/h, for the isotope's tabulated quadrupole moment Q (Stone, IAEA, INDC(NDS)-0833, 2021).", "The remaining notes are on the crystal's structure and ground state.", "In our tests on compounds of Rh, Ir, Pd, Pt or Au with oxygen or a halogen, the gap in r²SCAN+rVV10 was typically 30 to 50% narrower than HSE06's, which may itself be too wide."], "structure": {"cell": {"a": 7.362, "c": 4.205}, "sites": [["K", "2e", 0, 0.5, 0.5], ["Pd", "1a", 0, 0, 0], ["Br", "4j", 0.2358, 0.2358, 0]], "relaxed_in": "r²SCAN+rVV10", "starting_structure": "a measured one from the Crystallography Open Database"}, "values": {"sites": {"K": {"Vzz_1e21_V_per_m2": 0.33, "asymmetry": 0.68, "isotope": "39K", "quadrupole_coupling_size_MHz": 0.483, "highest_NQR_line_MHz": 0.259}, "Pd": {"Vzz_1e21_V_per_m2": null}, "Br": {"Vzz_1e21_V_per_m2": 36.3, "asymmetry": 0.1, "Vzz_axis": "at right angles to c (towards a neighbouring Pd)", "isotope": "79Br", "quadrupole_coupling_size_MHz": 271, "highest_NQR_line_MHz": 136}}}, "ground_state": {"method": "r²SCAN+rVV10", "program": "dft", "energy_above_hull_meV_per_atom": 0, "magnetic_order": "none"}, "notes_on_the_results": {"notes": ["In 10²¹ V/m², Vzz comes out as −18.4 (asymmetry 0.00) at Pd. That isn't given as a value, since it's what is left of large parts that cancel, on which our codes have disagreed.", "Among the atoms of Br, Vzz lies along 2 different directions.", "By Löwdin's projections, Br's p orbital along the axis of Vzz holds 1.62 electrons, and the two across it 1.95 each on average. These counts move charge from anions to cations, so they compare only between sites with like neighbours, and to about 0.03 electron. In our tests such counts followed large changes of a gradient, but not always those of about 10%."]}, "run_times": {"this_property": ["r²SCAN+rVV10 single point with electric field gradients (7 atoms, 160 k-points): 9 s on 4 vCPUs (AMD EPYC).", "r²SCAN+rVV10 single point (7 atoms, 160 k-points): 16 s on 4 vCPUs (AMD EPYC).", "Together these used 1.7 vCPU-minutes."]}}